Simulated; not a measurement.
{"formula": "YRu4P3", "space_group": "P4/mmm", "property": "Bader charges", "method": {"name": "r²SCAN, with Bader's analysis of the density", "program": "our DFT code", "known_error": "In our tests on over 100 crystals, our DFT code's and VASP's mean charges of an element differed by 0.01 e in the median, and by about 0.3 e at most, in perchlorates, where our DFT code's match a calculation with all the electrons."}, "notes": ["Sites are numbered by element in the order of the structure's list, and are given only where an element's atoms differ by 0.05 e or more.", "A Bader charge is not an oxidation state: in a salt it's usually smaller, and in an alloy it also counts how the atoms share the space.", "Our own script averages the atoms' charges, and gives any maximum of the density on a bond between two like atoms of a non-metal or metalloid to those atoms.", "Electrons between the atoms, as in an electride, count as an atom's unless the density has a maximum there."], "structure": {"cell": {"a": 4.002, "c": 7.506}, "sites": [["Y", "1a", 0, 0, 0], ["Ru", "4i", 0, 0.5, 0.3141], ["P", "1b", 0, 0, 0.5], ["P", "2h", 0.5, 0.5, 0.1669]], "relaxed_in": "r²SCAN", "starting_structure": "a calculated one from the Alexandria database"}, "values": {"mean_charges_e": {"Y": 1.76, "Ru": -0.16, "P": -0.38}, "charges_of_unlike_sites_e": {"P1": -0.25, "P2": -0.44}, "mean_basin_volumes_Å3": {"Y": 14.1, "Ru": 15.8, "P": 14.3}}, "ground_state": {"method": "r²SCAN", "program": "our DFT code", "energy_above_hull_meV_per_atom": 49, "magnetic_order": "none"}, "run_times": {"this_property": ["Our DFT code, r²SCAN single point with Bader charges (8 atoms, 720 k-points): 24 s on 4 vCPUs (AMD EPYC)."]}}